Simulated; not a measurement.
{"fragment": "PF3", "formula": "PF3", "covered_by": "I*, 6 in the cell, or 3.4 a nm²", "face": "Mo(110)", "about": "Part of a network of reactions for the thermal atomic layer deposition of Mo on itself. The slab was cut from the crystal at rev-vdW-DF2's lattice (a = 3.149 Å), and is 6.7 Å thick, with its lowest 50% of atoms held. In rev-vdW-DF2's tests of this slab with Cl, CO and an adatom, a finer k-mesh than the energies' moved an energy of adsorption by up to 0.03 eV (1.5%), a wider cell (where the site was the same) by 0.02 eV (0.8%), and more held layers by 0.02 eV (0.9%), where the percentages are of those energies' mean size. ", "method": "Plane-wave PAW DFT in our DFT code. rev-vdW-DF2 made the structures and vibrations, from starts that learned potentials proposed, and r²SCAN+rVV10, optB88-vdW and RPBE are single points on those structures. optB88-vdW is close kin to rev-vdW-DF2, so their agreement shows little. RPBE has no dispersion, so it binds large fragments too weakly, to the slab and to each other. A star marks what is adsorbed. Energies are electronic, with no zero-point energy unless they say so. PET-MAD ran with D3 dispersion. The slab is Mo100, with its lowest 50 atoms held, in a cell of 1.75 nm² by 22.5 Å, with a dipole correction. Its k-mesh is 2×2 shifted for structures and 3×3 for energies, which are extrapolated from a Gaussian smearing of 0.2 eV. Each energy had a search for lower electronic states. rev-vdW-DF2's also tested for a magnet, and the other methods have spin only where it found one. In a bond or a structure the slab's atoms are marked (s) and the layer's (l), and z is from the slab's highest atom under the layer alone. Atoms count as bonded within 1.22 times the sum of their covalent radii plus 0.1 Å, and hollows of different stacking aren't told apart. Wavenumbers are with the slab held still, so by the reduced mass the stretch of a bond to one of its atoms is too low, by up to about half where that atom is much the lighter. The layer is held still too, so the stretch of a heavy atom's bond to one of its light atoms can be several times too low. The layer's copies are spectators, and whatever the equation names is added to them. Every structure has that same count, which stay whole on the slab but are arranged anew, and its energy is taken against the layer alone, as its own search arranged it, which needn't be the lowest way. What is added can squeeze the spectators into the rest of a small cell, which can cost more than on a wide face at this coverage. Only a metal atom that is added, bare or in a complex, may bond to spectators, and not if one of its ligands is their like. Any other bond to one counts as another species, and so as another step. Whether such a layer would form, or last at a process's temperature, isn't tested here.", "the_layer_alone_in_rev-vdW-DF2": {"copies_by_their_bonds": {"I to 3 Mo": 6}}, "known_errors": ["Against 9 binding energies of H, O and small molecules on Ru, Rh and Ir, derived from measurements, the mean absolute error was 0.33 eV (29% of the mean size) in rev-vdW-DF2, 0.49 (43%) in r²SCAN+rVV10, 0.33 (29%) in optB88-vdW and 0.29 (25%) in RPBE. In rev-vdW-DF2, all of them were too strong. RPBE's error is mostly that of NH₃ and two alkanes, which it binds too weakly or not at all. In rev-vdW-DF2, 7 differences between them of over 0.2 eV (0.61 on average) were 25% off, and 100% had the right sign. So rev-vdW-DF2 missed our pass mark (0.2 eV and 25%, with differences under 50% off and 85% right in sign). Trends between faces are barely tested. No measured case had a halogen, a precursor or a large ligand, or was on Mo or a compound.", "That check is of clean faces. Among spectators only two values were checked, water's binding among O on Ru and CO's barrier to burning among O on Rh (with 0.44 of a layer, against the measured 0.5), and the mean absolute error was 0.18 eV (20% of the mean size) in rev-vdW-DF2, 0.33 (37%) in r²SCAN+rVV10, 0.18 (21%) in optB88-vdW and 0.27 (30%) in RPBE. These are too few for a pass.", "A lower arrangement may exist. A fragment that is no step's reactant has seldom had such a start.", "Of 161 random states and tops on covered faces, a search twice as long from another seed found one lower by over 0.1 eV for 29 (18%), by 1.12 eV at most, and only a higher one for 25. It found one for 1 of the 2 that had none.", "In 14 random cases with no spin in the narrower cells, VASP's r²SCAN+rVV10 gave the saddles' heights over their two ends within 0.008 eV of this program's on average (1.0% of their mean size), and 0.04 eV at worst."], "search": "The learned potential PET-MAD relaxed 73 starts, and then 32 changes to the lowest. Some were set aside, as it broke up (16 starts). Another learned potential relaxed the lowest again. DFT relaxed 4 of the proposed structures.", "reaction": "PF3(g) → PF3*", "its_energy_eV": {"covered": {"rev-vdW-DF2": -1.62, "r²SCAN+rVV10": -1.93, "optB88-vdW": -1.64, "RPBE": -0.97, "range": "0.96 eV, 62% of their mean size (0.31 eV without RPBE)", "signs": "agree"}, "clean": {"rev-vdW-DF2": -1.54, "r²SCAN+rVV10": -1.88, "optB88-vdW": -1.53, "RPBE": -0.92}}, "rise_from_the_clean_face_eV": {"rev-vdW-DF2": -0.08, "r²SCAN+rVV10": -0.05, "optB88-vdW": -0.11, "RPBE": -0.05, "range": "0.06 eV, of values near zero (0.06 eV without RPBE)", "signs": "agree"}, "in_rev-vdW-DF2": {"bonded": "P to 1 Mo", "bonded_on_the_clean_face": "F to 1 Mo; P to 2 Mo", "bonds_to_the_slab_Å": {"P2–Mo(s)": [2.34]}, "own_bonds_Å": {"F1–P2": 1.6, "P2–F3": 1.61, "P2–F4": 1.61}, "bader_charge_e": -0.38, "bader_charges_e": {"F1": -0.81, "P2": 2.06, "F3": -0.81, "F4": -0.81}, "work_function_eV": {"the_layer_alone": 4.24, "with_it": 4.42}, "wavenumbers_cm-1": "24 32 48 170 175 183 339 339 472 737 740 756", "to_the_nearest_spectators_Å": ["F1–I(l) 3.66", "F1–I(l) 3.67", "F3–I(l) 4.00"], "structure_Å": "F1 0.00 0.00 3.32; P2 -0.74 -1.04 2.36; F3 -0.21 -2.35 3.12; F4 -2.14 -0.99 3.13; Mo(s) -0.64 -0.89 0.03; I(l) 3.51 0.05 2.31; I(l) -1.14 3.33 2.31; I(l) 2.58 -5.10 2.30"}, "notes": ["Some of the clean face's values are from a cell of another width."], "run_times": ["a search for a fragment's layers with the learned potential PET-MAD (118 atoms): 1,167 s on 16 vCPUs (AMD EPYC).", "anneals by molecular dynamics, and relaxations with a learned potential, and not DFT (106 atoms): 133 s on one shared H100.", "relaxations with a learned potential, and not DFT, 2 runs (106 to 110 atoms): 1 to 2 s each on one shared H100.", "rev-vdW-DF2 relaxation of a slab in our DFT code, 8 runs (106 to 110 atoms): 125 to 444 s each on 16 vCPUs (AMD EPYC, Intel Xeon).", "rev-vdW-DF2 single point on a slab in our DFT code, with a search for lower electronic states, 3 runs (106 to 110 atoms): 64 to 529 s each on 16 vCPUs (AMD EPYC, Intel Xeon).", "a search for a fragment's poses with the learned potential PET-MAD (104 atoms): 815 s on 16 vCPUs (AMD EPYC).", "a search for a fragment's poses among spectators with the learned potential PET-MAD (110 atoms): 514 s on 16 vCPUs (AMD EPYC).", "r²SCAN+rVV10 single point on a slab in our DFT code, with a search for lower electronic states, 2 runs (106 to 110 atoms): 351 to 504 s each on 16 vCPUs (AMD EPYC, Intel Xeon).", "optB88-vdW single point on a slab in our DFT code, with a search for lower electronic states, 2 runs (106 to 110 atoms): 210 to 322 s each on 16 vCPUs (Intel Xeon).", "RPBE single point on a slab in our DFT code, with a search for lower electronic states, 2 runs (106 to 110 atoms): 81 to 100 s each on 16 vCPUs (AMD EPYC, Intel Xeon).", "rev-vdW-DF2 force constants of an adsorbate by finite differences in our DFT code (110 atoms): 1,880 s on 16 vCPUs (Intel Xeon)."]}